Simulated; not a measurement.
{"material": "amorphous SiO₂/largely crystalline HfO₂ with an oxide layer of 75% Ta and 25% Ga", "family": "dipole layers between amorphous silica and largely crystalline hafnia", "design": {"dopant": "Ga", "codopant": "Ta", "share": 75}, "added_cations_1e14_per_cm2": {"Ga": 1.81, "Ta": 5.44}, "method": "Learned potentials made this structure. NEP89 quenched the two films, and PET-MAD relaxed them, and then, with every mass set to 25 u, melted the middle of the stack at 5000 K, held it at 3200 K for 4.5 ps, cooled it to 1400 K in 9 ps and then to 100 K, and relaxed it. r²SCAN at 500 eV (PAW, Γ point, dipole correction) then relaxed it for up to 12 steps, towards 0.12 eV/Å. Atoms tagged 0 stayed where the potentials put them, and those tagged 2 moved as one body. The undoped stacks' and crystalline oxides' values were calculated beforehand in the DFT code, with the same PAW files. A threshold shift is the vacuum step of a blank, which is the same stack with a layer of HfO₂, less this stack's.", "check_against_measurements": "This method missed its check: for six elements, differences between mean shifts were 0.32 V off, where 0.25 was allowed and predicting no change gives 0.44. That supports a large change's direction, and not its size. The other quantities are unchecked. No measured shift was compared for Ga.", "limits": "There is no silicon channel, gate metal or fixed charge, and the layer was put at the interface by hand. The potentials have no explicit long-range electrostatics. PET-MAD's energies favour large dipoles more than r²SCAN's do, so it probably exaggerates differences between layers. The slab's free faces can set its gap. The melt's height is fixed by an assumed volume for each oxide, which the added thickness mostly repeats.", "note": "This is one small glass. Its step scatters from glass to glass by 0.6 to 1.2 V, depending on the layer, so only the mean of many is a prediction. A state's shares are as the DFT code divides it among the atoms, and another division would give other shares.", "zero_of_the_shifts": "The blank only adds HfO₂ to HfO₂, which should shift nothing, yet its vacuum step lies 0.26 ± 0.05 V from that of the stack with no layer, for an unknown cause. So the zero of these shifts is unsure by about that much, and those from the blank were mostly more negative than the measured ones. This layer's mean shift is negative from the blank and positive from the stack with no layer, so the calculation doesn't show which way it moves a threshold.", "threshold_shift_of_all_cells_V": {"mean": -0.124, "standard_error": 0.075, "cells": 127, "mean_from_the_stack_with_no_layer": 0.145}, "r2SCAN": {"vacuum_step_hafnia_less_silica_eV": -0.842, "slab_gap_eV": 3.522, "highest_filled_state_shares": {"O": 0.95, "Si": 0.0, "Hf": 0.04, "Ta": 0.0, "Ga": 0.0}, "lowest_empty_state_shares": {"O": 0.35, "Si": 0.02, "Hf": 0.02, "Ta": 0.61, "Ga": 0.0}, "threshold_shift_V": -0.802, "largest_force_left_eV_per_angstrom": 0.093, "dopants": {"Ga": {"effective_coordination_number": 3.69, "oxygen_bond_angstrom": 1.836, "share_of_its_oxygens_on_Si": 0.38, "share_of_its_oxygens_on_Hf": 0.5}, "Ta": {"effective_coordination_number": 4.91, "oxygen_bond_angstrom": 1.925, "share_of_its_oxygens_on_Si": 0.36, "share_of_its_oxygens_on_Hf": 0.57}}, "Si_O_Si_bridges": 41, "oxygens_on_one_Si": 14, "O_O_bonds": 0}, "structure_from_the_learned_potentials": {"cell_angstrom": [10.5, 10.5, 29.0], "elements": "O Si Si O O Si Si O O Si O O Si O O O O O Si O O O O O O O O O Si O O Si O O O Si Si O O O Si O O O Si O O Si O O Si Si Si O Si O O O O Si O O Si Si Si O Si Si O O O O O O Hf O Hf Hf O O O O Hf Hf O Hf O O O O O O Hf Hf O O Hf Hf O O Hf O O Hf Hf O O O O Hf Hf O O Hf O O Hf O O O O O Hf O O Hf O Hf O Hf O O O O Hf O O O Hf O O O O Hf O Ta Ta O O Ta O O O O O O O O Ta O O O Ta O O Ga Ta O Ga O", "tags": "01110100000101101000111101010101000000001111011110100011100101011101100111221122212122111222121122112212222111121121112212121211122222121122112111111111111111111111111111", "positions_angstrom": [[0.079, 10.281, 7.515], [8.804, 3.822, 11.264], [7.517, 8.687, 10.208], [1.279, 3.594, 9.67], [1.404, 2.57, 7.312], [6.958, 3.125, 8.992], [5.028, 10.358, 6.88], [2.867, 2.865, 5.201], [10.083, 4.404, 7.535], [9.795, 4.608, 5.924], [2.537, 8.238, 8.284], [8.447, 3.343, 9.709], [1.362, 2.436, 5.69], [7.586, 1.714, 15.536], [2.023, 1.086, 10.068], [9.0, 10.304, 5.356], [6.182, 8.14, 13.074], [5.268, 10.115, 8.459], [1.043, 3.939, 8.111], [8.203, 4.44, 5.572], [8.588, 9.14, 9.044], [5.462, 5.846, 11.646], [1.588, 2.68, 12.048], [0.88, 9.105, 9.986], [4.459, 1.349, 6.576], [0.935, 7.458, 12.334], [0.972, 0.906, 5.3], [3.879, 7.766, 10.986], [0.024, 10.211, 5.878], [9.788, 5.148, 11.385], [4.045, 9.175, 6.347], [2.27, 2.631, 10.544], [6.815, 3.069, 7.356], [0.403, 8.743, 5.357], [2.076, 5.134, 7.716], [9.358, 0.05, 8.568], [3.682, 5.298, 7.938], [0.218, 3.483, 5.163], [10.279, 6.094, 5.474], [7.656, 1.917, 5.237], [5.029, 6.744, 10.35], [8.24, 7.137, 16.734], [8.33, 8.359, 11.577], [3.781, 3.109, 10.698], [0.621, 7.326, 6.097], [4.087, 5.767, 9.446], [4.411, 0.326, 11.04], [5.568, 0.349, 9.894], [6.22, 1.793, 9.589], [2.228, 7.192, 5.886], [0.302, 1.845, 12.657], [4.264, 2.882, 6.047], [7.805, 0.562, 6.101], [8.265, 0.832, 7.646], [0.775, 0.134, 10.484], [6.053, 4.239, 9.719], [6.363, 7.546, 9.807], [6.435, 10.212, 6.097], [4.238, 3.925, 7.305], [7.745, 8.54, 13.109], [4.31, 6.599, 7.185], [1.066, 6.516, 10.003], [3.308, 7.849, 6.895], [0.695, 5.988, 11.535], [1.134, 7.8, 8.989], [9.942, 0.814, 9.826], [7.058, 3.302, 5.785], [7.08, 0.228, 15.111], [1.78, 5.146, 12.404], [5.545, 3.432, 5.168], [0.199, 7.421, 7.681], [9.504, 2.594, 12.098], [1.626, 7.824, 19.652], [10.167, 9.939, 15.376], [4.226, 3.778, 22.311], [0.344, 3.781, 23.786], [3.308, 9.08, 19.462], [1.51, 7.039, 17.529], [5.641, 5.533, 21.828], [3.112, 5.528, 22.023], [2.786, 0.277, 23.834], [4.871, 9.753, 18.044], [6.89, 2.027, 23.412], [0.916, 5.051, 19.8], [8.363, 5.529, 22.024], [6.89, 9.027, 23.412], [4.193, 2.144, 17.972], [4.09, 0.318, 20.239], [5.44, 0.142, 14.73], [8.035, 7.277, 23.835], [5.595, 3.781, 23.783], [5.639, 2.031, 21.826], [5.458, 5.714, 19.645], [1.641, 9.026, 23.413], [6.863, 2.558, 18.415], [0.606, 1.941, 14.242], [1.64, 5.527, 23.414], [4.227, 7.279, 22.313], [0.041, 8.446, 17.748], [7.378, 5.357, 19.485], [1.64, 2.028, 23.412], [0.345, 0.281, 23.785], [9.722, 2.142, 17.882], [9.478, 3.778, 22.312], [9.477, 7.28, 22.312], [0.344, 7.283, 23.788], [0.39, 2.032, 21.828], [10.385, 5.742, 18.282], [7.188, 9.901, 16.534], [9.726, 8.058, 15.659], [8.561, 6.695, 18.719], [3.113, 9.027, 22.024], [1.499, 10.376, 19.326], [2.672, 3.804, 13.731], [8.036, 0.277, 23.834], [4.615, 3.845, 20.092], [6.404, 6.147, 16.421], [6.309, 5.487, 14.643], [2.785, 7.275, 23.836], [3.112, 2.03, 22.022], [3.64, 6.871, 13.736], [8.362, 9.029, 22.023], [4.232, 9.349, 16.221], [2.786, 3.778, 23.837], [4.277, 7.354, 20.171], [9.476, 0.279, 22.31], [6.711, 0.278, 19.541], [5.298, 1.86, 19.585], [9.704, 0.272, 20.205], [4.226, 0.279, 22.311], [5.594, 0.283, 23.784], [0.391, 5.533, 21.829], [8.362, 2.03, 22.022], [5.594, 7.282, 23.787], [0.313, 1.912, 19.586], [0.391, 9.032, 21.828], [2.988, 8.35, 17.49], [4.442, 4.211, 13.125], [6.891, 5.527, 23.413], [5.641, 9.032, 21.829], [6.418, 7.485, 18.567], [3.345, 1.834, 13.617], [8.036, 3.777, 23.836], [3.357, 3.863, 17.638], [5.046, 5.133, 17.648], [0.035, 9.067, 19.63], [5.515, 3.747, 11.57], [0.488, 0.317, 12.089], [2.76, 3.978, 15.724], [6.836, 9.397, 18.371], [2.495, 5.547, 18.508], [0.86, 6.993, 15.667], [1.774, 3.249, 19.083], [7.776, 10.071, 13.802], [6.73, 10.019, 10.624], [7.928, 4.509, 16.753], [2.686, 10.483, 15.721], [9.967, 3.689, 20.196], [2.79, 7.904, 12.511], [7.378, 4.039, 11.991], [5.284, 7.729, 15.876], [3.178, 9.61, 13.09], [4.54, 0.667, 12.973], [5.757, 2.005, 12.458], [9.739, 7.262, 20.273], [5.469, 6.498, 13.455], [8.089, 2.742, 17.115], [8.547, 8.872, 18.965], [1.097, 0.424, 15.162], [8.709, 7.65, 14.024]]}, "structure_after_r2SCAN": {"cell_angstrom": [10.5, 10.5, 29.0], "elements": "O Si Si O O Si Si O O Si O O Si O O O O O Si O O O O O O O O O Si O O Si O O O Si Si O O O Si O O O Si O O Si O O Si Si Si O Si O O O O Si O O Si Si Si O Si Si O O O O O O Hf O Hf Hf O O O O Hf Hf O Hf O O O O O O Hf Hf O O Hf Hf O O Hf O O Hf Hf O O O O Hf Hf O O Hf O O Hf O O O O O Hf O O Hf O Hf O Hf O O O O Hf O O O Hf O O O O Hf O Ta Ta O O Ta O O O O O O O O Ta O O O Ta O O Ga Ta O Ga O", "tags": "01110100000101101000111101010101000000001111011110100011100101011101100111221122212122111222121122112212222111121121112212121211122222121122112111111111111111111111111111", "positions_angstrom": [[0.079, 10.281, 7.515], [8.823, 3.774, 11.237], [7.514, 8.634, 10.054], [1.271, 3.577, 9.663], [1.404, 2.57, 7.312], [6.97, 3.119, 8.987], [5.028, 10.358, 6.88], [2.867, 2.865, 5.201], [10.083, 4.404, 7.535], [9.795, 4.608, 5.924], [2.537, 8.238, 8.284], [8.471, 3.309, 9.678], [1.362, 2.436, 5.69], [7.744, 1.524, 15.234], [2.022, 1.067, 10.032], [9.0, 10.304, 5.356], [6.25, 8.139, 12.811], [5.268, 10.115, 8.459], [1.043, 3.939, 8.111], [8.203, 4.44, 5.572], [8.574, 9.114, 8.9], [5.448, 5.835, 11.636], [1.581, 2.652, 12.016], [0.874, 9.086, 9.969], [4.459, 1.349, 6.576], [0.878, 7.435, 12.316], [0.972, 0.906, 5.3], [3.856, 7.738, 10.96], [0.024, 10.211, 5.878], [9.797, 5.101, 11.361], [4.045, 9.175, 6.347], [2.279, 2.61, 10.512], [6.815, 3.069, 7.356], [0.403, 8.743, 5.357], [2.076, 5.134, 7.716], [9.358, 0.05, 8.568], [3.682, 5.298, 7.938], [0.218, 3.483, 5.163], [10.279, 6.094, 5.474], [7.656, 1.917, 5.237], [5.019, 6.722, 10.339], [8.475, 6.815, 16.326], [8.412, 8.222, 11.328], [3.793, 3.072, 10.643], [0.621, 7.326, 6.097], [4.069, 5.739, 9.446], [4.444, 0.275, 10.995], [5.615, 0.332, 9.875], [6.237, 1.787, 9.582], [2.228, 7.192, 5.886], [0.312, 1.792, 12.641], [4.264, 2.882, 6.047], [7.805, 0.562, 6.101], [8.265, 0.832, 7.646], [0.786, 0.111, 10.464], [6.063, 4.242, 9.691], [6.316, 7.526, 9.708], [6.435, 10.212, 6.097], [4.238, 3.925, 7.305], [7.84, 8.43, 12.848], [4.31, 6.599, 7.185], [1.062, 6.503, 9.976], [3.308, 7.849, 6.895], [0.683, 5.97, 11.503], [1.134, 7.79, 8.979], [9.93, 0.781, 9.845], [7.058, 3.302, 5.785], [7.252, 0.034, 14.818], [1.83, 5.161, 12.315], [5.545, 3.432, 5.168], [0.199, 7.421, 7.681], [9.52, 2.554, 12.09], [1.834, 7.404, 19.2], [10.472, 9.615, 14.952], [4.424, 3.336, 21.856], [0.542, 3.339, 23.331], [3.512, 8.644, 18.999], [1.71, 6.539, 17.07], [5.839, 5.091, 21.374], [3.31, 5.086, 21.568], [2.984, -0.165, 23.379], [5.088, 9.286, 17.561], [7.087, 1.586, 22.957], [1.124, 4.624, 19.395], [8.561, 5.087, 21.569], [7.088, 8.585, 22.957], [4.52, 1.715, 17.518], [4.308, -0.124, 19.773], [5.599, -0.045, 14.533], [8.233, 6.835, 23.38], [5.793, 3.339, 23.329], [5.836, 1.589, 21.371], [5.684, 5.317, 19.219], [1.839, 8.584, 22.958], [7.213, 2.16, 18.129], [0.653, 1.854, 14.22], [1.838, 5.085, 22.959], [4.425, 6.837, 21.858], [0.28, 8.01, 17.29], [7.598, 4.974, 19.131], [1.838, 1.586, 22.957], [0.542, -0.161, 23.33], [10.034, 1.751, 17.414], [9.675, 3.336, 21.857], [9.674, 6.838, 21.857], [0.542, 6.841, 23.333], [0.588, 1.59, 21.373], [10.633, 5.284, 17.822], [7.518, 9.624, 16.15], [9.961, 7.756, 15.256], [8.809, 6.22, 18.263], [3.311, 8.585, 21.569], [1.704, 9.943, 18.872], [2.638, 3.737, 13.654], [8.234, -0.165, 23.379], [4.802, 3.413, 19.601], [6.666, 5.771, 16.072], [6.476, 5.251, 14.264], [2.983, 6.833, 23.381], [3.31, 1.588, 21.568], [3.668, 6.884, 13.723], [8.56, 8.587, 21.569], [4.318, 8.979, 15.792], [2.984, 3.336, 23.382], [4.499, 6.954, 19.717], [9.674, -0.163, 21.856], [6.919, -0.208, 19.087], [5.557, 1.402, 19.15], [9.908, -0.159, 19.743], [4.423, -0.163, 21.856], [5.792, -0.159, 23.329], [0.589, 5.091, 21.374], [8.56, 1.588, 21.567], [5.792, 6.84, 23.332], [0.556, 1.464, 19.166], [0.588, 8.59, 21.373], [3.177, 7.878, 17.014], [4.386, 4.147, 13.067], [7.089, 5.085, 22.958], [5.839, 8.59, 21.374], [6.612, 7.022, 18.075], [3.355, 1.753, 13.576], [8.234, 3.335, 23.381], [3.621, 3.453, 17.417], [5.29, 4.734, 17.243], [0.24, 8.626, 19.179], [5.518, 3.766, 11.556], [0.527, 0.278, 12.066], [2.796, 3.836, 15.623], [7.06, 8.94, 17.896], [2.734, 5.161, 18.212], [1.017, 6.566, 15.212], [2.034, 2.808, 18.744], [7.953, 9.971, 13.478], [6.801, 9.99, 10.55], [8.19, 4.249, 16.518], [2.841, 10.316, 15.643], [10.171, 3.248, 19.741], [2.76, 7.836, 12.472], [7.39, 3.98, 11.936], [5.577, 7.436, 15.422], [3.198, 9.535, 13.052], [4.585, 0.626, 12.907], [5.754, 1.992, 12.43], [9.985, 6.78, 19.812], [5.549, 6.598, 13.505], [8.38, 2.444, 16.799], [8.763, 8.398, 18.541], [1.288, 0.276, 14.98], [8.73, 7.461, 13.742]]}, "run_times": ["melt and quench of 2 cells with the learned potential PET-MAD, 64 runs (170 atoms): 2,412 to 5,219 s each on 4 vCPUs (AMD EPYC, Intel Xeon).", "r²SCAN relaxation, 128 runs (170 atoms): 120 to 754 s each on 16 vCPUs (AMD EPYC, Intel Xeon).", "HSE06 single point, 4 runs (170 atoms): 473 to 785 s each on 16 vCPUs (AMD EPYC, Intel Xeon)."]}